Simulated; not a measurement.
{"formula": "Mg2SbN3", "space_group": "Cmc2_1", "property": "Bader charges", "method": {"name": "r²SCAN, with Bader's analysis of the density", "program": "our DFT code", "known_error": "In our tests on over 100 crystals, our DFT code's and VASP's mean charges of an element differed by 0.01 e in the median, and by about 0.3 e at most, in perchlorates, where our DFT code's match a calculation with all the electrons."}, "notes": ["Sites are numbered by element in the order of the structure's list, and are given only where an element's atoms differ by 0.05 e or more.", "A Bader charge is not an oxidation state: in a salt it's usually smaller, and in an alloy it also counts how the atoms share the space.", "Our own script averages the atoms' charges, and gives any maximum of the density on a bond between two like atoms of a non-metal or metalloid to those atoms.", "The values leave out spin–orbit coupling.", "The remaining notes are on the crystal's structure and ground state.", "The gap in r²SCAN is typically 20 to 30% too narrow, by our tests."], "structure": {"cell": {"a": 10.256, "b": 5.897, "c": 5.357}, "sites": [["Mg", "8b", 0.1703, 0.1622, 0], ["Sb", "4a", 0, 0.3245, 0.4942], ["N", "4a", 0, 0.347, 0.8752], ["N", "8b", 0.1605, 0.1745, 0.3894]], "relaxed_in": "r²SCAN", "starting_structure": "a calculated one from the Materials Project"}, "values": {"mean_charges_e": {"Mg": 1.7, "Sb": 2.31, "N": -1.91}, "charges_of_unlike_sites_e": {"N1": -1.78, "N2": -1.97}, "mean_basin_volumes_Å3": {"Mg": 5.4, "Sb": 13.9, "N": 18.8}}, "ground_state": {"method": "r²SCAN", "program": "our DFT code", "energy_above_hull_meV_per_atom": 0, "magnetic_order": "none"}, "run_times": {"this_property": ["Our DFT code, r²SCAN single point with Bader charges (12 atoms, 240 k-points): 16 s on 4 vCPUs (AMD EPYC)."]}}